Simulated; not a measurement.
{"formula": "Tl6ICl5", "space_group": "C2/m", "property": "band gap", "method": {"name": "HSE06, without phonons or spin–orbit coupling, but for the values that name the coupling", "program": "dft", "known_error": "In our tests on ten halides of Tl or Pb, HSE06 without spin–orbit coupling missed the measured gap by 0.3 eV on average, either way."}, "notes": ["The change that spin–orbit coupling makes to the gap is from HSE06 made self-consistent with it.", "In our tests on five halides of Tl or Pb, HSE06's gap with the coupling was 0.4 to 1.0 eV narrower than the measured one."], "structure": {"cell": {"a": 7.629, "b": 14.17, "c": 7.943, "beta": 111.82}, "sites": [["Tl", "4i", 0.2812, 0, 0.7545], ["Tl", "8j", 0.2302, 0.3236, 0.7318], ["I", "2a", 0, 0, 0], ["Cl", "2d", 0, 0.5, 0.5], ["Cl", "4g", 0, 0.3184, 0], ["Cl", "4h", 0, 0.1457, 0.5]], "relaxed_in": "r²SCAN+rVV10", "starting_structure": "a calculated one from the Alexandria database"}, "values": {"band_gap_eV": 2.78, "gap_type": "direct", "valence_top_at": "Γ", "conduction_bottom_at": "Γ", "least_direct_gap_eV": 2.78, "band_gap_with_spin_orbit_eV": 2.54, "least_direct_gap_with_spin_orbit_eV": 2.54}, "ground_state": {"method": "r²SCAN+rVV10", "program": "dft", "energy_above_hull_meV_per_atom": 42, "band_gap_eV": 2.34, "band_gap_with_spin_orbit_eV": 2.1, "magnetic_order": "none"}, "run_times": {"this_property": ["HSE06 single point with band energies (12 atoms, 3×3×3 k-mesh, bands at 3 k-points): 35 s on 16 vCPUs (Intel Xeon).", "HSE06 single point (12 atoms, 12 k-points): 13 s on 16 vCPUs (Intel Xeon).", "HSE06+SOC single point (12 atoms, 12 k-points): 89 s on 16 vCPUs (Intel Xeon).", "Together these used 37 vCPU-minutes."]}}